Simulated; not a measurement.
{"formula": "VCr2Pt9", "space_group": "P4/mmm", "property": "Bader charges", "method": {"name": "r²SCAN, with Bader's analysis of the density", "program": "our DFT code", "known_error": "In our tests on over 100 crystals, our DFT code's and VASP's mean charges of an element differed by 0.01 e in the median, and by about 0.3 e at most, in perchlorates, where our DFT code's match a calculation with all the electrons."}, "notes": ["A Bader charge is not an oxidation state: in a salt it's usually smaller, and in an alloy it also counts how the atoms share the space.", "Our own script averages the atoms' charges, and gives any maximum of the density on a bond between two like atoms of a non-metal or metalloid to those atoms.", "Electrons between the atoms, as in an electride, count as an atom's unless the density has a maximum there.", "The values leave out spin–orbit coupling.", "The remaining notes are on the crystal's structure and ground state.", "r²SCAN puts the magnetic metals Cr, Fe and Co too low in energy beside many of their compounds, so one that has been made can seem unstable, most of all where that element is among its competing phases.", "r²SCAN can give a metal moments that are too large, or that the real one lacks, and can choose the wrong order."], "values": {"mean_charges_e": {"V": 1.43, "Cr": 1.18, "Pt": -0.42}, "mean_basin_volumes_Å3": {"V": 9.0, "Cr": 9.5, "Pt": 16.6}}, "structure": {"cell": {"a": 3.893, "c": 11.703}, "sites": [["V", "1a", 0, 0, 0], ["Cr", "2g", 0, 0, 0.336], ["Pt", "1c", 0.5, 0.5, 0], ["Pt", "2e", 0, 0.5, 0.5], ["Pt", "2h", 0.5, 0.5, 0.3318], ["Pt", "4i", 0, 0.5, 0.164]], "relaxed_in": "r²SCAN", "starting_structure": "a calculated one from the Alexandria database"}, "ground_state": {"method": "r²SCAN", "program": "our DFT code", "energy_above_hull_meV_per_atom": 2, "magnetic_order": "ferromagnetic"}, "run_times": {"this_property": ["Our DFT code, r²SCAN single point with Bader charges (12 atoms, 648 k-points, spin-polarised): 41 s on 16 vCPUs (AMD EPYC)."]}}